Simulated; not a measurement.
{"formula": "Ba2GaSi", "space_group": "P2_1/m", "property": "magnetic ground state among collinear orders", "method": {"name": "r²SCAN", "program": "dft", "known_error": "On metals with no moment on V to Ni or in an f shell in our tests, it told rightly whether a magnet has a net moment or is an antiferromagnet in 4 of 7, gave moments to 7 of 18 that have no magnetic order, and made weak magnets' moments several times too large. Its competing phases and elements may have used any of our builds. Put on one zero, their energies agreed within 0.13 meV per atom in nine of ten, but about one magnetic run in fifty ended in another state."}, "notes": ["The moments are spins alone, and a site's is that within a sphere whose radius is about 0.4 of its atom's shortest bond.", "A label such as Ba1 counts that element's sites, in the structure's order."], "caution": "Some of these results are doubtful; see the notes after them.", "structure": {"cell": {"a": 6.781, "b": 4.299, "c": 9.773, "beta": 108.46}, "sites": [["Ba", "2e", 0.2066, 0.25, 0.4299], ["Ba", "2e", 0.7122, 0.25, 0.93], ["Ga", "2e", 0.6646, 0.25, 0.2772], ["Si", "2e", 0.1622, 0.25, 0.7806]], "relaxed_in": "r²SCAN", "starting_structure": "a calculated one from the Alexandria database"}, "values": {"magnetic_order": "ferromagnetic", "kind_of_order_is_decided_in_this_method": false, "net_moment_μB_per_formula_unit": 0.63, "magnetisation_T": 0.054, "site_moments_μB": {"Ba1": 0.07, "Ba2": 0.06, "Ga": 0.08}, "spin_polarisation_at_fermi_level_percent": -38, "list_of_orders": [{"order": "parallel spins", "energy_meV_per_magnetic_atom": 0}, {"order": "no moments", "energy_meV_per_magnetic_atom": 8.1}]}, "ground_state": {"method": "r²SCAN", "program": "dft", "energy_above_hull_meV_per_atom": 24}, "notes_on_the_results": {"notes": ["By their coarse meshes of k-points, the list's energies can be several meV off.", "The polarisation is averaged over about 0.1 eV, and is negative since it favours the minority spin.", "The magnetic order is undecided, since a rougher run with opposed spins, which are slight within the atomic spheres, ended near or below parallel spins and wasn't followed up. The values are for the lowest of the other states. DFT often gives a metal weak moments that the real one lacks, so this one's may not be real.", "No state is clearly lower than this one, of those found from seven collinear starts. The list's distances and energies, per Ba or Ga atom, are from rougher runs with fewer k-points, on the structure relaxed from parallel spins. With the two compared states relaxed and with the full k-points, the best other state lies 6.5 meV per Ba or Ga atom higher. One rougher run, whose opposed spins are slight within the atomic spheres, ended 0.6 meV per Ba or Ga atom below parallel spins, and isn't counted among the other states. So parallel spins may lead by less or not at all."]}}